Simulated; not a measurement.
{"formula": "KFeSeS", "space_group": "C2", "property": "band gap", "method": {"name": "HSE06, without phonons or spin–orbit coupling", "program": "dft", "known_error": "In our tests on 44 magnetic insulators of 3d metals, HSE06 missed the measured gap, mostly an edge of absorption, by 0.7 eV on average, and was usually too wide."}, "notes": ["The least direct gap is taken within one spin.", "HSE06's band edges were sought on its k-mesh, at points where the ground state's bands lie at or near their edges, and where its own levels pointed to a narrower gap. So a place that symmetry doesn't fix is usually taken from those bands, and is only rough.", "HSE06 can open a false gap in a magnetic chalcogenide, pnictide or intermetallic compound of V, Cr, Fe, Co or Ni that is really a metal, or make a real gap far too wide: in one of our tests three times the measured one.", "Coordinates of k are in the reciprocal axes of the conventional cell.", "The remaining notes are on the crystal's structure and ground state.", "r²SCAN+rVV10 can choose the wrong magnetic order, or give one to a crystal that really has none."], "values": {"band_gap_eV": 2.16, "gap_type": "indirect", "valence_top_at": "near k = (0.13, 0, −0.45)", "conduction_bottom_at": "zone-boundary point k = (0.5, 0.5, 0)", "least_direct_gap_eV": 2.36, "least_direct_gap_at": "near k = (0.13, 0, −0.45)"}, "structure": {"cell": {"a": 7.137, "b": 11.382, "c": 5.515, "beta": 113.65}, "sites": [["K", "2a", 0, 0, 0], ["K", "2b", 0, 0.28, 0.5], ["Fe", "2a", 0, 0.6421, 0], ["Fe", "2b", 0, 0.6496, 0.5], ["Se", "4c", 0.2063, 0.5268, 0.3624], ["S", "4c", 0.1923, 0.7521, 0.8565]], "relaxed_in": "r²SCAN+rVV10", "starting_structure": "a calculated one from the Materials Project"}, "ground_state": {"method": "r²SCAN+rVV10", "program": "dft", "energy_above_hull_meV_per_atom": 3, "band_gap_eV": 1.13, "magnetic_order": "ferrimagnetic"}, "notes_on_the_results": {"notes": ["Both edges belong to the spin of the positive moments.", "The remaining notes are on the crystal's structure and ground state.", "Its opposed Fe moments are equal, as in an antiferromagnet, and it counts as ferrimagnetic only because no symmetry relates their sites."]}, "run_times": {"this_property": ["HSE06 single point with band energies (8 atoms, 36 k-points, bands at 6 k-points, spin-polarised): 50 s on 16 vCPUs (Intel Xeon)."]}}